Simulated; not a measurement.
{"formula": "Rb2NaUCl8", "space_group": "P2/m", "property": "refractive index and optical absorption", "method": {"name": "r²SCAN+U by independent particles, moved to HSE06's gap, without excitons, local fields, phonons or spin–orbit coupling", "program": "dft", "known_error": "We have no test on magnets, and in our tests on 54 other crystals with direct gaps over 1.2 eV, it missed the refractive index measured below the gap by 3% on average."}, "notes": ["In a magnet one shift for all transitions is crude, and those within an ion's own shell, which colour many such crystals, are missing. With uranium, spin–orbit coupling could lower the edge by anything from almost nothing to about 1.2 eV, and no value from this spectrum is corrected for that. If p, d or f levels of uranium form a band edge, spin–orbit coupling mixes them, which can brighten a weak or forbidden transition, though not one that parity forbids, and can shrink the spread between polarisations. r²SCAN+U misplaces the f levels of uranium, so the transitions from or to them are unreliable.", "Spin–orbit coupling, which is left out, splits a partly filled f shell, and may change the gap and this spectrum markedly.", "The onsets share the error of HSE06's gap. We have no test on such magnets, and in our tests on four magnetic dioxides of actinides HSE06 missed the measured gap by 0.3 eV on average.", "Coordinates of k are in the reciprocal axes of the conventional cell.", "The remaining notes are on the crystal's structure and ground state.", "The ground state's moments on uranium are the spins alone, without the orbital moments that spin–orbit coupling brings. The real moments on uranium, and their order, may be quite different, or they may vanish.", "In our tests on UO₂, CeO₂ and CeF₃, the gap in r²SCAN+U was about 1 to 3 eV too narrow (against the measured gaps in Chen and Kaltsoyannis, J. Phys. Chem. C 126, 11426, 2022; Lukens et al., Chemical Science, 2023; and Itoh et al., Journal of Luminescence, 2009).", "With spin–orbit coupling a gap in r²SCAN+U is usually too narrow, so it needn't be nearer the real one than the gap without.", "r²SCAN+U can choose the wrong magnetic order, or give one to a crystal that really has none."], "caution": "The crystal's structure or ground state is in some doubt; see the notes after the results.", "values": {"refractive_index_at_long_wavelengths": 1.62, "electronic_permittivity": 2.62, "refractive_index_at_589_nm": 1.68, "refractive_index_at_589_nm_by_polarisation": {"along c": 1.66, "perpendicular to the bc plane": 1.67, "along b": 1.7}, "birefringence_at_long_wavelengths": 0.026, "birefringence_at_589_nm": 0.043, "abbe_number": null, "onset_of_direct_absorption_at_1_per_μm_eV": 2.37, "onset_above_band_gap_eV": 0.08, "onset_of_direct_absorption_at_10_per_μm_eV": 4.03, "direct_absorption_at_589_nm_per_μm": 0, "efficiency_of_an_ideal_solar_cell_0.5_μm_thick_by_direct_absorption_percent": 10.5}, "structure": {"cell": {"a": 6.321, "b": 9.49, "c": 7.423, "beta": 93.13}, "sites": [["Rb", "2i", 0, 0.2308, 0], ["Na", "1g", 0.5, 0, 0.5], ["U", "1h", 0.5, 0.5, 0.5], ["Cl", "2m", 0.2446, 0, 0.2226], ["Cl", "2n", 0.2769, 0.5, 0.2023], ["Cl", "4o", 0.2686, 0.3091, 0.622]], "relaxed_in": "r²SCAN+U (U = 1 eV on uranium)", "starting_structure": "a calculated one from the Alexandria database"}, "ground_state": {"method": "r²SCAN+U", "program": "dft", "energy_above_hull_meV_per_atom": 92, "magnetic_order": "ferromagnetic", "kind_of_order_is_decided_in_this_method": false}, "notes_on_the_results": {"notes": ["Every transition is moved up by 1.12 eV, which makes the least direct gap 2.31 eV, as in HSE06. That is also its band gap, to within 0.02 eV.", "The transition across r²SCAN+U's least direct gap, at a point near k = (0.3, 0.04, 0.3), is forbidden or nearly so: its Kane energy 2|p|²/m is under 0.01 eV. No transition at that point up to 3.0 eV higher has a mean Kane energy of 1 eV.", "Some polarisation reaches 1 per μm at 2.34 eV, and at 2.60 eV all of them do, a spread of 0.26 eV. The first polarisation lies at 37° from a and the last at 14° from c, 64° apart. In between, the strongest absorption falls back to 0.67 per μm, at 2.51 eV.", "Up to 9 eV, the mean ε₂, smoothed by 0.1 eV, has 6 peaks, of which the lowest in energy and the most prominent are 0.25 at 2.6 eV, 1.7 at 4.4 eV, 3.2 at 6.1 eV and 2.5 at 8.3 eV.", "The mean index rises by 0.0915 from 656 to 486 nm, for an Abbe number of 7.4, which doesn't count, since the crystal absorbs at or near those wavelengths.", "Sunlight (AM1.5G) offers 9.2 mA/cm² above the band gap of 2.29 eV, of which a film 500 nm thick on a mirror, with no reflection at its front, absorbs 5.8. With only the radiative loss of a perfect absorber with that gap, a film's efficiency would be 10.5%.", "The remaining notes are on the crystal's structure and ground state.", "The magnetic order is undecided, since the lowest states are too close to rank with confidence."]}, "run_times": {"this_property": ["HSE06 single point with band energies, 2 runs (12 atoms, 20 k-points, bands at 8 k-points, spin-polarised): 4.7 to 9.9 min each on 16 vCPUs (Intel Xeon).", "PBEsol+U single point, 2 runs (12 atoms, 8 k-points, spin-polarised): 23 to 31 s each on 4 vCPUs (Intel Xeon).", "PBEsol+U search for the lowest filling of the orbitals (12 atoms, 8 k-points, spin-polarised, light settings): 3.4 min on 4 vCPUs (Intel Xeon).", "r²SCAN+U single point with independent-particle optics, 2 runs (12 atoms, 80 k-points, spin-polarised): 60 s (1 k-point for the optics, 33 empty bands) and 6.7 min (88 empty bands, k·p interpolation between the k-points) on 16 vCPUs (Intel Xeon).", "Together these used 6.2 vCPU-hours."]}}